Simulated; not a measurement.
{"formula": "Cu6NbVTe8", "space_group": "P-42m", "property": "point defect", "of": {"defect": "V on Nb's site"}, "method": {"name": "HSE06 supercell at one k-point, with the atoms held where r²SCAN+rVV10 left them after a search in PBEsol, and corrected for its size", "program": "VASP 6.6.1, with our DFT code for the band gap and the permittivities, and pydefect 0.10.1 for the correction"}, "notes": ["Charges from +2 to −2 were calculated, in a supercell of 64 atoms whose images lie 11.8 Å apart. There, at one mean-value k-point, away from Γ, VASP relaxed 22 defect structures with PBEsol, and then, with r²SCAN+rVV10, the best at each charge that the defect held. A relaxation stops, often at its first step in the second functional, once it is predicted to gain under 4 meV more in the first or 8 meV in the second, and that gain is counted. One that runs out of steps may have up to 50 meV left. The size correction (after Kumagai and Oba) uses a static permittivity of 10.5 to 10.6 by axis.", "VASP then ran HSE06 on one of the defect's structures and on the perfect cell, with the atoms held. Those are the states that were stable in r²SCAN or might become so, with any other spin that lay lowest in PBEsol but that neither of the two could hold, and the hybrid hasn't tested any other charge. The valence-band top is the perfect cell's highest level, moved by r²SCAN's step from its k-point to the true top, and the gap of 1.4 eV is HSE06's by our DFT code. These values leave out spin–orbit coupling, which narrows the ground state's gap by 0.08 eV.", "Where V has a partly filled d or f shell, its levels are less sure, since its structures and spins come from semilocal functionals, and a hybrid too can misplace such a shell.", "An electron that might trap itself beside it wasn't sought. Only the nearest neighbours are listed, so longer bonds may be left out.", "The remaining notes are on the crystal's structure and ground state.", "r²SCAN+rVV10 puts Cu's and Ag's filled d levels too high, so such a compound's gap is typically 0.6 to 1.1 eV too narrow, and can close."], "values": {"host_band_gap_eV": 1.35, "stable_charges": [0], "transition_levels": []}, "structure": {"cell": {"a": 5.877, "c": 11.739}, "sites": [["Cu", "2e", 0.5, 0, 0], ["Cu", "2f", 0.5, 0, 0.5], ["Cu", "2g", 0, 0, 0.2506], ["Nb", "1a", 0, 0, 0], ["V", "1c", 0, 0, 0.5], ["Te", "4n", 0.252, 0.252, 0.3745], ["Te", "4n", 0.2606, 0.2606, 0.8691]], "relaxed_in": "r²SCAN+rVV10", "starting_structure": "a guess, made by putting other elements into another crystal's structure, and relaxing or resizing it with learned potentials"}, "ground_state": {"method": "r²SCAN+rVV10", "program": "our DFT code", "energy_above_hull_meV_per_atom": 0, "magnetic_order": "none"}, "notes_on_the_results": {"notes": ["The defect is neutral at every Fermi level, with no level found in the gap. No positive state was found to be stable in the gap. No negative state was found to be stable in the gap.", "Counting from the valence-band top, the study from r²SCAN+rVV10's energies, in the same gap, has no level in the gap.", "At a charge of 0, it has 4 Te at 2.57 Å and 6 Cu at 2.94 Å, where Nb had 4 Te at 2.66 Å and 6 Cu at 2.94 Å."], "on_the_method": {"known_error": "This sort of defect wasn't checked systematically, but donors' levels deeper than 0.1 eV were 0.3 eV from measured ones on average, and anion vacancies' 0.5 eV."}}, "run_times": {"this_property": ["Our DFT code, r²SCAN single point, 2 runs (16 atoms): 22 s (32 k-points) and 39 s (100 k-points) on 4 vCPUs (AMD EPYC).", "Our DFT code, r²SCAN single point with band energies (16 atoms, 64 k-points, bands at 59 k-points): 23 s on 16 vCPUs (AMD EPYC).", "Our DFT code, r²SCAN single point with band energies, 2 runs (16 atoms): 32 s (64 k-points, bands at 13 k-points) and 33 s (75 k-points, bands at 4 k-points) on 4 vCPUs (AMD EPYC).", "Our DFT code, HSE06 single point with band energies (16 atoms, 75 k-points, bands at 5 k-points): 3.9 min on 32 vCPUs (AMD EPYC).", "Our DFT code, r²SCAN DFPT Γ-point phonons, permittivity and Born charges with their ground state (16 atoms, 64 k-points, further k-points of its own for the field's response): 2.1 min on 16 vCPUs (AMD EPYC).", "pydefect, finite-size charge corrections, 19 runs: 2 to 3 s each on 4 vCPUs (Intel Xeon), summing to 40 s.", "Its runs, timed or not, include those on the perfect crystal, and the semilocal search for the defect's structures."]}}